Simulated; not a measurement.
{"formula": "Li2TlCrF6", "space_group": "C2/c", "property": "effective masses", "method": {"name": "r²SCAN+U without spin–orbit coupling or phonons, as the bare bands' conductivity masses, averaged over each edge's carriers at 300 K", "program": "The DFT code and BoltzTraP2 26.3.1"}, "notes": ["A carrier's mass is the harmonic mean over directions.", "The distance to the next band is the least at one k-point, among the states within 0.1 eV of the edge.", "A density-of-states mass is that of one band with both spins which would hold as many carriers.", "Spin–orbit coupling on its heavy atoms can change the masses markedly.", "The moments are held in their order, which a real crystal may have lost at 300 K. Another order, even of nearly the same energy, can halve or double a heavy mass.", "These masses can depend strongly on the U, and with the same U two codes differed by a quarter in one of our tests. Real carriers in such a crystal may hop as small polarons, which are left out.", "Coordinates of k are in the reciprocal axes of the conventional cell.", "The remaining notes are on the crystal's structure and ground state.", "In our tests on five chlorides and bromides, the gap in r²SCAN with a U was up to 1.5 eV too narrow. We have tested no fluoride, whose gap may be several eV too narrow.", "With spin–orbit coupling a gap in r²SCAN+U is usually too narrow, so it needn't be nearer the real one than the gap without.", "r²SCAN+U can choose the wrong magnetic order, or give one to a crystal that really has none."], "caution": "Some of these results are doubtful; see the notes after them.", "values": {"electron_mass_mₑ": 3.6, "electron_masses_by_direction_mₑ": {"at 10° from [101]": 1.9, "at 8° from [10−1]": 5.9, "along b": 7.0}, "electron_density_of_states_mass_mₑ": 2.8, "effective_density_of_conduction_states_at_300_K_per_cm3": 1.2e+20, "conduction_bottom_at": "Γ", "distance_to_the_next_conduction_band_of_its_spin_eV": 0.09, "distance_to_the_conduction_bottom_of_the_other_spin_eV": 0.27, "hole_mass_mₑ": 6.1, "hole_masses_by_direction_mₑ": {"along b": 3.7, "at 25° from [10−1]": 8.5, "at 7° from [101]": 9.7}, "hole_density_of_states_mass_mₑ": 5.3, "effective_density_of_valence_states_at_300_K_per_cm3": 3e+20, "valence_top_at": "near k = (0.81, 0, −0.42)", "distance_to_the_next_valence_band_of_its_spin_eV": 0.0, "distance_to_the_valence_top_of_the_other_spin_eV": 1.0}, "structure": {"cell": {"a": 8.265, "b": 10.485, "c": 6.005, "beta": 90.48}, "sites": [["Li", "8f", 0.152, 0.1006, 0.1754], ["Tl", "4e", 0, 0.404, 0.25], ["Cr", "4e", 0, 0.8093, 0.25], ["F", "8f", 0.0557, 0.1829, 0.443], ["F", "8f", 0.15, 0.3227, 0.8212], ["F", "8f", 0.1564, 0.0603, 0.8231]], "relaxed_in": "r²SCAN+U (U = 1 eV on Cr)", "starting_structure": "a calculated one from the Alexandria database"}, "ground_state": {"method": "r²SCAN+U", "program": "dft", "energy_above_hull_meV_per_atom": 28, "magnetic_order": "ferromagnetic", "kind_of_order_is_decided_in_this_method": false}, "notes_on_the_results": {"notes": ["HSE06 puts the conduction bottom near k = (0.03, 1, −0.17), so the electrons' masses may differ from these.", "The remaining notes are on the crystal's structure and ground state.", "The magnetic order is undecided, since the lowest states are too close to rank with confidence.", "The gap depends on the order: in r²SCAN+U and on the same k-points, another state, with opposed spins and no net moment, has a gap that is 0.22 eV wider."], "on_the_method": {"known_error": "We have no test on magnets or on bands as narrow as its electrons' and holes', whose masses depend strongly on the functional and the U, and whose real carriers often hop as small polarons."}}, "run_times": {"this_property": ["r²SCAN+U single point with band energies, 6 runs (20 atoms, 144 k-points, spin-polarised): from 15 s (bands at 1 k-point) to 78 s (bands at 297 k-points) on 16 vCPUs (Intel Xeon), summing to 4.8 min.", "BoltzTraP2, band interpolation and Boltzmann transport (20 atoms, 12 bands, 431 irreducible k-points): 9 s on 4 vCPUs (AMD EPYC).", "Together these used 77 vCPU-minutes."]}}